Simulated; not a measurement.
{"formula": "Hg2BrCl", "space_group": "I4mm", "property": "orbital make-up of the electronic states", "method": {"name": "r²SCAN+rVV10, with Löwdin's projections of the states", "program": "our DFT code", "known_error": "In our tests on 61 crystals, our DFT code and VASP agreed within 0.05 eV on a centre and 1 point on a share nine times in ten, but another choice of orbitals often changes a share by 10 to 60% of itself, and typically moves a centre by 0.1 eV, or by 0.3 for an early metal's d and 0.7 for a metal's p."}, "notes": ["Our DFT code projects the states on free atoms' orbitals, made orthogonal by Löwdin's method, and our own script averages over energy, so counts and shares are approximate.", "A shell's centre is the mean energy of the middle 80% of its filled states, over all its element's atoms, and its marks are the means around their 10% and 90% points. Its count includes its share of the bonds, so a formally empty shell has one too.", "Energies are from the valence-band top, and states are counted down to −17 eV. A shell may have gaps between its marks, so its centre is a mean and needn't be a level. Weight in a distant band can pull a mark far out, and the centre too.", "The shares of the highest filled and the lowest empty state are means over any states that are degenerate with them. Those within 0.3 eV can differ, since a flatter band nearby can outweigh that state.", "These states are calculated without spin–orbit coupling, which would split Br 4p and Hg 5d.", "The remaining notes are on the crystal's structure and ground state.", "In a crystal of molecules, the gap in r²SCAN+rVV10 was typically 35 to 45% narrower than by G₀W₀ in our tests."], "caution": "Some of these results are doubtful; see the notes after them.", "structure": {"cell": {"a": 4.522, "c": 11.117}, "sites": [["Hg", "2a", 0, 0, 0], ["Hg", "2a", 0, 0, 0.231], ["Br", "2a", 0, 0, 0.4624], ["Cl", "2a", 0, 0, 0.7786]], "relaxed_in": "r²SCAN+rVV10", "starting_structure": "a calculated one from the Open Quantum Materials Database"}, "values": {"filled_shells": {"Hg 5d": {"electrons_per_atom": 9.9, "centre_eV": -5.49, "lower_mark_eV": -6.6, "upper_mark_eV": -4.6}, "Br 4p": {"electrons_per_atom": 5.6, "centre_eV": -1.99, "lower_mark_eV": -4.6, "upper_mark_eV": -0.6}, "Cl 3p": {"electrons_per_atom": 5.7, "centre_eV": -2.2, "lower_mark_eV": -4.6, "upper_mark_eV": -1.0}}, "shares_within_0.3_eV_of_the_valence_band_top_percent": {"Br 4p": 43, "Cl 3p": 15, "Hg 5d": 4, "the rest": 38}, "shares_within_0.3_eV_of_the_conduction_band_bottom_percent": {"Br 4p": 13, "Cl 3p": 11, "Hg 5d": 5, "the rest": 71}, "shares_of_the_highest_filled_state_percent": {"Br 4p": 43, "Cl 3p": 15, "Hg 5d": 5, "the rest": 38}, "shares_of_the_lowest_empty_state_percent": {"Br 4p": 13, "Cl 3p": 10, "Hg 5d": 6, "the rest": 71}}, "ground_state": {"method": "r²SCAN+rVV10", "program": "our DFT code", "energy_above_hull_meV_per_atom": 3, "magnetic_order": "none"}, "notes_on_the_results": {"notes": ["The rest of the states lies in shells that aren't named, such as most elements' outer s, or in no orbital, as between the atoms. At the conduction-band bottom it is so large that the named shells are a poor description. Most metals' empty p shells aren't projected on, so their neighbours' counts and shares take in part of that weight."]}, "run_times": {"this_property": ["Our DFT code, r²SCAN+rVV10 single point with density of states (4 atoms, 6×6×6 k-mesh, 13×13×13 k-mesh for the density of states): 69 s on 4 vCPUs (Intel Xeon)."]}}